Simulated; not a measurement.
{"formula": "Cr2C", "space_group": "Pnnm", "property": "electron–phonon coupling and superconductivity", "method": {"name": "An attempt at harmonic phonons and their coupling to the electrons by linear response in r²SCAN, without spin–orbit coupling, and then at the isotropic Eliashberg equations, with an assumed μ* of 0.13, the conventional value (arXiv:cond-mat/9604124), which we take at the phonons' root mean square energy", "program": "dft", "known_error": "In our tests on 39 superconductors it gave 0.3 to 5.5 times the measured transition temperature, and typically 1.3 times, on 20 its λ was typically 1.5 times the value inferred from experiment, and a few metals that hardly superconduct, or don't, got transitions of up to 12 K."}, "notes": ["Spin fluctuations are left out, and if they are strong here they would lower the transition, or remove it.", "In our test, V and two compounds of Ni got three to five times their measured transitions, and other crystals that are rich in V, Cr or Ni may too.", "The remaining notes are on the crystal's structure and ground state.", "r²SCAN puts the magnetic metals Cr, Fe and Co too low in energy beside many of their compounds, so one that has been made can seem unstable, most of all where that element is among its competing phases.", "r²SCAN can give a metal moments that are too large, or that the real one lacks, and can choose the wrong order."], "caution": "Some of these results are doubtful; see the notes after them.", "values": {"electron_phonon_coupling_lambda": null, "superconducting_temperature_K": null}, "structure": {"cell": {"a": 4.53, "b": 4.77, "c": 2.941}, "sites": [["Cr", "4g", 0.2453, 0.3545, 0], ["C", "2a", 0, 0, 0]], "relaxed_in": "r²SCAN", "starting_structure": "a calculated one from the Alexandria database"}, "ground_state": {"method": "r²SCAN", "program": "dft", "energy_above_hull_meV_per_atom": 13, "magnetic_order": "antiferromagnetic"}, "notes_on_the_results": {"notes": ["No value is given. The ground state has moments, which a run in PBEsol didn't keep, and this calculation is of the crystal without them.", "The run for the linear response has 2.9 times as many states at the Fermi level as the ground state's, so its coupling could be that of another state. Relaxed again, its volume is 9.2% smaller and its cell's proportions change by 7%. The run's numbers follow all the same. They may be far off.", "The DFT code relaxed the crystal again in r²SCAN, where its volume is 9.2% smaller and its cell's proportions change by 7%. Linear response gave its harmonic phonons and their coupling to the electrons, on a mesh that stands for a supercell 11 Å wide. The electrons' smearing of 0.4 eV, with which the phonons were calculated, can hide a weak charge-density wave. For the sums over the Fermi surface, the phonons and their coupling were interpolated onto a much denser mesh.", "Coupling: λ = 0.63, with 0.87 states per eV per atom at r²SCAN's Fermi level. The phonons that couple have a logarithmic mean of 28.6 meV and a root mean square of 37.3 meV, so λ⟨ω²⟩ = 881 meV². That product goes inversely as the mass of the atoms that move, so it weighs light atoms most, and compares the strength of scattering only between crystals of like masses. The highest phonon is 95.9 meV.", "Phonons under 25.4 meV give half of λ. By wavevector, the 44% of the zone that couples most strongly gives half. The three lowest of the 18 branches give 32%. By the atoms that move, Cr gives 0.55 and C gives 0.08.", "Transition: the isotropic Eliashberg equations give 5.9 K with an assumed repulsion of μ* = 0.13 at the phonons' root mean square energy, 8.3 K with 0.10 and 3.9 K with 0.16. McMillan's formula gives 6.4 K, and Allen and Dynes's 6.6 K.", "The anisotropic equations, which let the gap vary over the Fermi surface as it can in a clean crystal, and follow the density of states away from the Fermi level, give 6.5 K. At a quarter of that temperature, the middle 90% of the states at the Fermi level have gaps of 0.78 to 1.25 meV, a spread of 48% of their mean.", "The coupling makes the electrons 1 + λ = 1.63 times as heavy, and with that their heat capacity over the temperature is γ = 10.05 mJ/(mol K²) per formula unit. The bands alone give a plasma energy of E = 5.1 eV and a Fermi speed of v = 0.33 × 10⁶ m/s, in the mean over directions. Without defects, the London penetration depth is then ħc√(1 + λ)/E = 50 nm. Mitrović's fit gives a superconducting gap of Δ = 0.904 meV for the isotropic transition, and so a coherence length of ħv/(πΔ(1 + λ)) = 46.7 nm.", "With an eighth of the points on the mesh for the Fermi surface, λ comes out within 1%, and the transition 0.1 K lower. The full mesh's density of states is within 3% of the converged one. The phonons' own mesh wasn't refined. At q = (0.5, 0, 0), q = (0.5, 0, 0.5), q = (0.5, 0.5, 0) and q = (0.5, 0.5, 0.5) in the reciprocal axes of the cell that is given, where a distortion would double the primitive cell, the phonons are merely interpolated, so an instability there could be missed.", "The remaining notes are on the crystal's structure and ground state.", "Another structure of this formula, one built by analogy with a form of V₂C, in space group Pbcn, lies 8 meV per atom below the crystal."]}, "run_times": {"this_property": ["r²SCAN single point, 2 runs (6 atoms): 6 s (144 k-points) and 13 s (1,500 k-points) on 4 vCPUs (AMD EPYC).", "r²SCAN relaxation (6 atoms, 600 k-points, 7 steps): 17 s on 4 vCPUs (AMD EPYC).", "r²SCAN DFPT electron–phonon coupling with its ground state, Boltzmann resistivity and Eliashberg equations (6 atoms, 648 k-points, 24-point q-mesh, 12,288-point fine k- and q-mesh): 10 min on 60 vCPUs (Intel Xeon).", "Together these used 10 vCPU-hours."]}}